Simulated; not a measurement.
{"material": "amorphous Al₅₀Hf₂₅La₂₀Si₅ oxide", "family": "amorphous high-κ oxides", "design": {"base": "Al", "second": "Hf", "second_percent": 25, "third": "La", "third_percent": 20, "fourth": "Si", "fourth_percent": 5, "nitrogen": 0}, "nominal_atomic_percent": {"Al": 18.87, "Hf": 9.43, "La": 7.55, "O": 62.26, "Si": 1.89}, "method": "One cell of this glass, which learned potentials quenched from the melt and DFT then relaxed. One cell's values scatter about the glass's. Springs kept the hot anions from pairing. So fast a quench leaves more disorder than a real glass has, and the composition may really crystallise or unmix. VASP then calculated the cells in r²SCAN+rVV10 at one k-point, without spin. A cell counts as relaxed if no force is over 0.15 eV/Å. A learned potential proposes how the ions follow a strain or a field, and directions in which it slides are pinned. That can leave one cell's modulus a fifth too high. The moduli are Voigt's averages, an upper bound. Neighbours are counted within 1.32 times the cation's usual distance to its three nearest anions, and their means are over the cations. The mean bond length averages each kind of bond's median. The formation energy is from the elements' crystals and molecules, whose runs had their own cutoff and k-meshes, with no correction. The electrons' responses are plain r²SCAN's. The spectrum is of independent electrons on a finer mesh, with the empty bands raised by HSE06's shift. Tauc's line is fitted where α is 30,000 to 200,000 per cm, and no gap is given where it ends well below the cells' lowest transitions. The index is at 633 nm, from ε∞ in a finite field, with that spectrum's dispersion.", "check_against_measurements": {"summary": "Against measurements on dense films and bulk glasses of oxides and oxynitrides, this method's mean error, and its root-mean-square error in a change, were: density 1% low and 5% (45 cases); Young's modulus 18% low and 21% (29 cases); index 1% high and 3% (34 cases); dielectric constant κ 3% low and 37% (76 cases); Tauc gap 13% low and 23% (31 cases, and 1 with no value). Over amorphous materials of all sorts, they were 1% high and 2% for 50 bond lengths, and 1% high and 13% for 53 coordination numbers. No formation energy or thermal conductivity was compared.", "properties": {"density": {"bar": "met", "least_change_taken_as_resolved": "12%"}, "Young's modulus": {"bar": "missed, with an error in a change of 21% (23% among films), against a bar of 11% and 64% for predicting no change", "least_change_taken_as_resolved": "26%"}, "refractive index": {"bar": "missed, with an error in a change of 4.1% among films, against a bar of 3.5% and 19% for predicting no change", "least_change_taken_as_resolved": "7%"}, "dielectric constant κ": {"bar": "missed, with an error in a change of 37% (45% among films), against a bar of 15% and 90% for predicting no change", "least_change_taken_as_resolved": "57%"}, "Tauc gap": {"bar": "missed, with an error in a change of 23%, against a bar of 9% and 39% for predicting no change", "least_change_taken_as_resolved": "26%"}, "mean bond length": {"bar": "missed, with an error in a change of 2.7% among films, against a bar of 2% and 22% for predicting no change", "least_change_taken_as_resolved": "4%"}, "mean coordination number": {"bar": "missed, with an error in a change of 13% (15% among films), against a bar of 10% and 69% for predicting no change", "least_change_taken_as_resolved": "17%"}}}, "atoms_in_the_cell": {"Al": 18, "Hf": 9, "La": 8, "O": 61, "Si": 2}, "density_g_per_cm3": 5.592, "youngs_modulus_gpa": 110.886, "mean_coordination": 5.595, "mean_bond_length_angstrom": 2.117, "formation_energy_ev_per_atom": -3.462, "static_dielectric_constant": 15.802, "refractive_index": 1.864, "tauc_gap_ev": 5.595, "bulk_modulus_gpa": 90.193, "shear_modulus_gpa": 42.81, "electronic_dielectric_constant": 3.399, "hse06_gap_between_levels_at_gamma_ev": 5.08, "failures": [], "structure_from_the_learned_potential": {"cubic_cell_side_angstrom": 10.802, "positions_angstrom": {"Al": [[4.718, 9.088, 3.491], [10.73, 7.537, 0.581], [8.372, 6.146, 10.184], [0.721, 4.381, 6.453], [2.729, 6.458, 1.266], [1.752, 7.018, 7.569], [6.71, 7.035, 4.228], [0.77, 9.895, 7.585], [1.996, 3.645, 2.0], [8.808, 10.45, 1.439], [3.909, 9.841, 8.71], [6.024, 0.842, 3.143], [3.119, 9.398, 6.107], [6.938, 3.74, 3.948], [2.096, 2.336, 4.329], [1.79, 9.294, 10.464], [3.797, 6.998, 9.451], [3.133, 0.524, 1.892]], "Hf": [[8.785, 4.099, 7.06], [4.591, 2.422, 0.178], [9.89, 3.751, 3.814], [0.331, 1.382, 0.867], [7.671, 3.643, 0.563], [6.517, 7.522, 7.611], [9.368, 1.642, 9.013], [8.932, 9.382, 9.333], [5.519, 5.91, 1.764]], "La": [[3.627, 6.043, 5.006], [5.839, 9.931, 0.294], [0.707, 4.419, 9.609], [5.825, 4.057, 8.268], [6.603, 0.147, 7.099], [2.703, 1.796, 8.02], [9.606, 7.2, 6.393], [1.098, 9.524, 3.346]], "O": [[5.138, 6.347, 8.526], [1.938, 3.789, 7.568], [3.892, 9.668, 2.057], [7.942, 4.601, 9.449], [10.214, 0.105, 2.404], [8.008, 8.949, 7.157], [3.922, 3.376, 9.416], [0.636, 2.995, 5.062], [7.327, 0.342, 2.086], [5.798, 2.343, 4.229], [9.626, 0.32, 10.748], [10.034, 6.125, 10.703], [7.338, 5.796, 0.812], [9.933, 8.04, 2.058], [5.636, 10.382, 4.267], [10.375, 5.414, 7.818], [6.294, 5.373, 3.684], [8.073, 3.414, 2.605], [0.083, 7.678, 4.382], [1.642, 7.811, 1.036], [0.353, 2.939, 2.276], [5.873, 7.83, 2.873], [2.192, 6.366, 9.128], [7.553, 5.767, 7.013], [6.503, 2.408, 10.374], [3.369, 8.643, 4.541], [1.736, 10.604, 0.898], [4.852, 1.137, 1.836], [2.74, 3.786, 3.545], [2.191, 0.849, 3.368], [5.439, 3.962, 1.342], [5.84, 7.461, 5.673], [5.295, 2.088, 6.997], [10.112, 10.714, 8.089], [3.66, 6.287, 2.729], [3.182, 8.014, 7.236], [10.09, 5.513, 2.924], [3.323, 2.059, 5.521], [0.429, 8.182, 7.628], [7.821, 2.435, 7.794], [7.705, 0.148, 9.119], [10.287, 2.918, 7.717], [1.506, 10.149, 6.008], [4.341, 0.551, 9.839], [8.041, 7.491, 9.155], [0.025, 8.83, 10.2], [1.883, 4.988, 0.938], [4.976, 4.264, 5.797], [8.182, 3.414, 5.135], [2.021, 10.207, 8.816], [5.63, 9.136, 8.633], [3.493, 8.688, 10.034], [10.027, 4.918, 5.503], [0.771, 1.923, 9.785], [9.411, 2.834, 0.016], [4.236, 6.464, 0.288], [4.09, 10.511, 7.059], [1.637, 5.962, 6.15], [8.055, 9.182, 0.41], [8.412, 7.214, 4.142], [2.636, 2.225, 1.091]], "Si": [[9.818, 7.048, 3.331], [4.793, 2.682, 5.582]]}}, "structure_relaxed_by_dft": {"cubic_cell_side_angstrom": 10.794, "positions_angstrom": {"Al": [[4.719, 9.088, 3.489], [10.725, 7.536, 0.577], [8.362, 6.145, 10.18], [0.703, 4.353, 6.456], [2.735, 6.461, 1.266], [1.739, 6.993, 7.562], [6.708, 7.041, 4.232], [0.772, 9.886, 7.58], [1.997, 3.645, 2.004], [8.804, 10.443, 1.429], [3.925, 9.851, 8.727], [6.022, 0.853, 3.144], [3.124, 9.384, 6.105], [6.933, 3.739, 3.939], [2.084, 2.33, 4.336], [1.792, 9.284, 10.459], [3.802, 6.982, 9.441], [3.131, 0.527, 1.877]], "Hf": [[8.769, 4.091, 7.047], [4.597, 2.43, 0.194], [9.879, 3.752, 3.803], [0.328, 1.386, 0.863], [7.665, 3.649, 0.555], [6.515, 7.511, 7.61], [9.353, 1.636, 8.999], [8.933, 9.372, 9.309], [5.517, 5.907, 1.782]], "La": [[3.606, 6.051, 5.02], [5.834, 9.895, 0.315], [0.71, 4.412, 9.615], [5.817, 4.036, 8.278], [6.602, 0.14, 7.077], [2.692, 1.789, 8.031], [9.609, 7.183, 6.385], [1.104, 9.534, 3.351]], "O": [[5.135, 6.33, 8.51], [1.932, 3.783, 7.573], [3.899, 9.667, 2.049], [7.946, 4.596, 9.447], [10.206, 0.122, 2.396], [8.026, 8.927, 7.151], [3.906, 3.375, 9.428], [0.62, 2.982, 5.063], [7.322, 0.345, 2.081], [5.779, 2.357, 4.226], [9.623, 0.31, 10.73], [10.021, 6.124, 10.698], [7.319, 5.807, 0.808], [9.926, 8.052, 2.05], [5.637, 10.384, 4.267], [10.368, 5.409, 7.809], [6.293, 5.375, 3.697], [8.069, 3.419, 2.595], [0.095, 7.673, 4.376], [1.643, 7.811, 1.029], [0.351, 2.949, 2.273], [5.871, 7.83, 2.867], [2.193, 6.355, 9.125], [7.547, 5.766, 7.008], [6.496, 2.423, 10.346], [3.363, 8.649, 4.528], [1.742, 10.6, 0.885], [4.849, 1.146, 1.843], [2.731, 3.78, 3.555], [2.191, 0.856, 3.358], [5.454, 3.95, 1.361], [5.839, 7.486, 5.673], [5.296, 2.085, 6.988], [10.114, 10.713, 8.078], [3.657, 6.284, 2.733], [3.17, 7.974, 7.196], [10.084, 5.516, 2.91], [3.307, 2.045, 5.529], [0.428, 8.175, 7.627], [7.809, 2.434, 7.773], [7.711, 0.152, 9.094], [10.284, 2.918, 7.704], [1.517, 10.153, 6.01], [4.34, 0.546, 9.849], [8.025, 7.484, 9.152], [0.027, 8.823, 10.183], [1.89, 4.987, 0.938], [4.936, 4.268, 5.813], [8.175, 3.401, 5.121], [2.028, 10.197, 8.81], [5.637, 9.126, 8.64], [3.489, 8.67, 10.018], [10.01, 4.91, 5.495], [0.778, 1.925, 9.772], [9.404, 2.819, 0.015], [4.251, 6.468, 0.291], [4.103, 10.487, 7.064], [1.614, 5.937, 6.148], [8.049, 9.173, 0.402], [8.41, 7.218, 4.141], [2.634, 2.225, 1.093]], "Si": [[9.812, 7.052, 3.321], [4.775, 2.683, 5.579]]}}, "run_times": ["melt and quench on the learned potential PET-MAD-S 1.6 (with VASP's single points, to correct its pressure), 6 runs (98 to 103 atoms): 7,025 to 8,636 s each on 4 vCPUs (AMD EPYC).", "r²SCAN+rVV10 relaxation in VASP, 6 runs (98 to 103 atoms): 303 to 943 s each on 16 vCPUs (AMD EPYC, Intel Xeon).", "r²SCAN response to a field in VASP, 4 runs (98 to 101 atoms): 1,638 to 3,107 s each on 16 vCPUs (AMD EPYC).", "r²SCAN+rVV10 force constants in VASP, 4 runs (98 to 101 atoms): 673 to 964 s each on 16 vCPUs (AMD EPYC).", "r²SCAN+rVV10 elastic constants in VASP, 6 runs (98 to 103 atoms): 1,077 to 3,898 s each on 16 vCPUs (AMD EPYC, Intel Xeon).", "HSE06 levels in VASP, 4 runs (98 to 101 atoms): 144 to 383 s each on 16 vCPUs (AMD EPYC, Intel Xeon).", "r²SCAN optical spectrum in VASP, 4 runs (98 to 101 atoms): 629 to 1,798 s each on 16 vCPUs (AMD EPYC, Intel Xeon)."]}